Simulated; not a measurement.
{"formula": "C28H20Fe2N4O20Sr", "space_group": "P-1", "property": "altermagnetism and spin splitting", "method": {"name": "r²SCAN+rVV10", "program": "dft", "known_error": "Its classing of a given order agreed with a second analysis for all 137 antiferromagnets in our tests, so it is as sure as the calculated order and structure."}, "notes": ["The remaining notes are on the crystal's structure and ground state.", "Without a U, the gap in r²SCAN+rVV10 of a compound with moments on an open d shell can be several times too narrow.", "r²SCAN+rVV10 can choose the wrong magnetic order, or give one to a crystal that really has none."], "values": {"is_altermagnet": false, "largest_spin_moment_within_a_sphere_μB": 3.88}, "structure": {"cell": {"a": 8.012, "b": 9.541, "c": 11.623, "alpha": 104.52, "beta": 98.14, "gamma": 112.2}, "sites": [["Sr", "1a", 0, 0, 0], ["Fe", "2i", 0.464, 0.771, 0.2284], ["C", "2i", 0.1145, 0.4184, 0.8061], ["C", "2i", 0.1994, 0.3191, 0.7668], ["C", "2i", 0.2242, 0.5765, 0.8792], ["C", "2i", 0.2668, 0.9913, 0.2718], ["C", "2i", 0.2781, 0.0188, 0.5389], ["C", "2i", 0.3012, 0.4324, 0.1012], ["C", "2i", 0.2961, 0.6308, 0.5469], ["C", "2i", 0.3053, 0.6243, 0.4273], ["C", "2i", 0.4215, 0.1241, 0.3788], ["C", "2i", 0.4186, 0.6339, 0.9081], ["C", "2i", 0.4237, 0.1382, 0.5008], ["C", "2i", 0.4322, 0.7585, 0.6445], ["C", "2i", 0.4587, 0.1931, 0.0183], ["C", "2i", 0.4936, 0.5271, 0.8666], ["O", "2i", 0.079, 0.2524, 0.4004], ["O", "2i", 0.1362, 0.8558, 0.8403], ["O", "2i", 0.1343, 0.017, 0.2296], ["O", "2i", 0.1437, 0.9038, 0.4608], ["O", "2i", 0.1848, 0.2964, 0.0363], ["O", "2i", 0.2618, 0.5507, 0.1439], ["O", "2i", 0.2843, 0.8633, 0.2269], ["O", "2i", 0.3073, 0.0467, 0.6558], ["O", "2i", 0.3722, 0.1017, 0.0697], ["O", "2i", 0.4534, 0.1481, 0.9038], ["N", "2i", 0.3844, 0.373, 0.7983], ["N", "2i", 0.441, 0.7392, 0.405], ["H", "2i", 0.036, 0.6305, 0.2166], ["H", "2i", 0.0019, 0.2002, 0.4491], ["H", "2i", 0.0736, 0.8115, 0.752], ["H", "2i", 0.1117, 0.1708, 0.3537], ["H", "2i", 0.1184, 0.1939, 0.712], ["H", "2i", 0.1611, 0.6557, 0.9126], ["H", "2i", 0.1837, 0.5353, 0.5616], ["H", "2i", 0.2024, 0.526, 0.3483], ["H", "2i", 0.2565, 0.9414, 0.8484], ["H", "2i", 0.4291, 0.7695, 0.7389]], "relaxed_in": "r²SCAN+rVV10", "starting_structure": "a measured one from the Crystallography Open Database"}, "ground_state": {"method": "r²SCAN+rVV10", "program": "dft", "energy_above_hull_meV_per_atom": 186, "magnetic_order": "antiferromagnetic"}, "notes_on_the_results": {"notes": ["In the calculated order, spins are opposed in all of the Fe–Fe pairs at 6.52 Å and in all at 6.68 Å. The real crystal's pattern can be another.", "It isn't an altermagnet, since an inversion takes one spin's atoms to the other's, which makes the two spins' bands the same at every k-point. None of the orders that were searched is one."]}}